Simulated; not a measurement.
{"formula": "ZrCoCuIn", "space_group": "F-43m", "property": "optical response and colour of a metal", "method": {"name": "r²SCAN", "program": "dft", "known_error": "In our tests on 21 metals, its reflectance near 633 nm missed the measured one by 4 percentage points in the median, but by 19 to 28 in copper, TiN and AuAl₂, and in an earlier test by 38 in VN."}, "notes": ["The spectrum is that of independent particles, without local fields or spin–orbit coupling. The free electrons' damping isn't calculated, but taken as 0.1 eV. The transitions between bands are smeared by 0.1 eV, and their lifetimes, which would smooth peaks and dips, are left out.", "A reflectance is a flat surface's at normal incidence, and the colour is that of its mirror reflection in daylight. They and ε are means over polarisations. The film is free-standing and has that mean ε, and the sunlight is AM1.5G. The sphere is far smaller than the wavelength, and a value for a range is a mean over photon energy. The dip is the lowest clear local minimum from 390 to 750 nm, and its place is only rough.", "The lowest plasmon is taken as the first energy at which ε₁ rises through zero with an ε₂ under 2, or under 5 if that zero is sharp. The strongest peak of energy loss can lie far higher. Over 8 eV ε₁ often grazes zero, so the plasmon can be many eV wide, and another zero could have counted. Its energy hasn't been tested against measurement.", "The remaining notes are on the crystal's structure and ground state.", "r²SCAN puts the magnetic metals Cr, Fe and Co too low in energy beside many of their compounds, so one that has been made can seem unstable, most of all where that element is among its competing phases.", "r²SCAN can give a metal moments that are too large, or that the real one lacks, and can choose the wrong order."], "caution": "Some of these results are doubtful; see the notes after them.", "values": {"unscreened_plasma_energy_of_free_electrons_eV": 2.28, "polarisation_of_plasmon_and_onset": "in the direction in which the crystal conducts best", "lowest_plasmon_eV": 14.13, "interband_onset_eV": null, "reflectance_percent": {"450 nm": 41, "550 nm": 45, "633 nm": 46, "650 nm": 46}, "permittivity_at_633_nm": {"ε1": 4.2, "ε2": 16}, "dip_in_reflectance": {"wavelength_nm": 450, "reflectance_percent": 41}, "interband_ε2": {"0.5 eV": 46, "0.75 eV": 38, "1 eV": 48, "1.25 eV": 32, "1.5 eV": 20, "2 eV": 16, "3 eV": 14, "5 eV": 11}, "colour_CIELAB": {"L*": 73, "a*": -1, "b*": 4, "C*": 4}, "sunlight_absorbed_by_an_opaque_piece_percent": 48, "daylight_through_a_10_nm_film_percent": 29, "width_of_hyperbolic_range_eV": null, "absorption_of_a_small_sphere_in_water_um2_per_um3": {"400 to 700 nm": 14, "700 to 1350 nm": 5.8}, "mean_interband_ε2_from_800_to_2500_nm": 37}, "structure": {"cell": {"a": 6.364}, "sites": [["Zr", "4a", 0, 0, 0], ["Co", "4c", 0.25, 0.25, 0.25], ["Cu", "4d", 0.75, 0.75, 0.75], ["In", "4b", 0.5, 0.5, 0.5]], "relaxed_in": "r²SCAN", "starting_structure": "a calculated one from the Open Quantum Materials Database"}, "ground_state": {"method": "r²SCAN", "program": "dft", "energy_above_hull_meV_per_atom": 35, "magnetic_order": "antiferromagnetic"}, "notes_on_the_results": {"notes": ["The free electrons' plasma energy is 2.28 eV (2.6 at 45° from b, 2.6 at 35° from a and 1.6 at 55° from c). The plasmon is given for light polarised in the direction in which the crystal conducts best. That polarisation's ε₁ first rises through zero at 0.48 eV, but with an ε₂ of 43 that is too damped to count as a plasmon. The lowest zero that is sharp, or has little loss, is the plasmon at 14.13 eV.", "For light polarised in the direction in which the crystal conducts best, the ε₂ of the transitions between bands is already over 1 at 0.3 eV, the lowest energy that is looked at, so no onset is given. A clear window, in which it stays under 1 just above the plasmon, is looked for only where the plasmon lies under 5 eV.", "The absorption of a small sphere of it in water has no strong, clear peak between 0.5 and 5 eV, but rises to 49 μm² per μm³ by 5 eV. The sphere's plasmon needs ε₁ near −3.5 and a small ε₂.", "From 0.3 eV, the lowest energy that is looked at, to 0.48 eV, ε₁ is negative for one polarisation and positive for another, and that is the widest of several such stretches. But to count as hyperbolic it has to be larger in size than ε₂ in both, and no such range is 0.05 eV wide. Within that stretch it comes nearest at 0.32 eV, where ε is −40 + 82i at 45° from b and 42 + 71i at 55° from b.", "r²SCAN puts the filled d bands of Cu too high, so any transitions from them begin too low, in a true metal by some tenths of an eV. These are the figures of the magnetic order that is given, and can change much with that order. The plasma energy and colour can be far off if the moments are false. Its magnetic order, with its orbitals, has less symmetry than the structure, and so adds to any difference between polarisations. Domains, or warmth, would average that part out.", "The order of its spins splits polarisations that the structure makes alike, so its contrast between polarisations and any hyperbolic range may owe something to that order, and aren't given as values.", "The remaining notes are on the crystal's structure and ground state.", "In its magnetic order, a distortion strains the crystal by up to 0.2% and shifts atoms by up to 0.01 Å, which is averaged out in the structure that is given."]}, "run_times": {"this_property": ["r²SCAN single point with independent-particle optics (8 atoms, 864 k-points, 122 bands, k·p interpolation between the k-points, spin-polarised): 71 s on 16 vCPUs (AMD EPYC)."]}}